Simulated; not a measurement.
{"property": "capture of carriers at a defect's level", "host": "4H-SiC", "formula": "SiC", "space_group": "P6_3mc", "defect": "B on a site of C next to O on a site of C", "symbol": "B_C–O_C", "level": "(+1/0)", "lies_on": "the hexagonal site of C and the quasi-cubic site of C", "series": ["Capture at the levels of B_C–O_C in 4H-SiC", "Capture at the (+1/0) level of B_C in 4H-SiC, alone and with a neighbouring defect", "Capture at the (+1/0) level of O_C in 4H-SiC, alone and with a neighbouring defect"], "method": "Every value is calculated by DFT, and not measured, in our plane-wave PAW DFT code. Each is under its method's name: the screened hybrid HSE06; DD-r²SCAN, which is r²SCAN with a share of 1/ε∞ = 0.151 of unscreened exact exchange; the middle-range hybrid HISS; or plain r²SCAN, whose gap is too narrow. The cell has 160 sites, on r²SCAN's lattice, with a shifted 2×2×2 k-mesh and smooth cutoffs centred on 510 eV (HSE06 and HISS) and 540 eV (DD-r²SCAN and r²SCAN). Each charge's start came from a search of many sites, shapes and spins in r²SCAN and HSE06, on an earlier build. HSE06 relaxed those starts. To find two states that a downhill path joins, one charge's structure is then given the other charge and relaxed. Each method relaxed both states at those spins, and followed each along the line through the minima, with closed shells kept unpolarised. Lower electronic states were searched for at both minima's structures, and not at the other points. The points take a looser SCF tolerance than the default, which moved a test's energy by under 0.2 meV. Where the carrier leaves its orbital on the defect, the difference of the two curves is extended as a straight line. Levels have Kumagai and Oba's correction (Phys. Rev. B 89, 195205), and count from that method's own band edges. The ions beyond the cell are added, as a second vibration that a point charge displaces, to the relaxation energies, Huang–Rhys factors, light, barriers and cross-sections. Cross-sections follow Alkauskas, Yan and Van de Walle (Phys. Rev. B 90, 075202), on each method's anharmonic curves. All take HSE06's electron–phonon coupling with the bands within 26 meV of the edge, uncorrected for the cell's charge, and a point charge's Sommerfeld factor at HSE06's harmonic mean mass. That analysis is by our own code. There is no spin–orbit coupling, dispersion term, vibrational entropy or narrowing of the gap by vibrations.", "lab_check": {"result": "This kind missed most of the marks that were set before it was compared with measurements. Only its levels passed. The figures are HSE06's, mostly for Si, Ge and GaN, and no gate oxide or silicon nitride was checked.", "levels": "Passed in HSE06 and DD-r²SCAN, and missed in the other two. 55 of 57 were found, and missed by 0.13 eV on average (10% of the gap), and by up to 0.67. DD-r²SCAN's missed by 0.13, HISS's by 0.18 and r²SCAN's by 0.28. Differences within a host missed by 0.14 eV, which is 90% of their mean size, though those over 0.2 eV had the right sign in 93% of pairs. The only three in oxides (Ga₂O₃ and ZnO) were all about 0.4 eV too shallow (34 to 71% of their depth). HSE06's gaps of GaN and AlN are 8% too narrow, and the other hybrids' 5 to 16% too wide. Oxides' gaps may be further off.", "relaxation_energies": "Missed. 20 were too large by 0.17 eV on average (53% of the measured mean), as an offset and not a factor, and the other hybrids' were larger still. In GaN about 0.07 eV of that comes from how the measured ones are defined. Changes within a host were good to 28%, and those over 0.1 eV had the right sign in 96% of pairs. Ten phonon energies were 37% too low, largely as they leave out the ions beyond the cell.", "light": "Missed. All 16 energies were too low, by 0.45 eV on average (17%; DD-r²SCAN's missed by 12% and HISS's by 11%) and by up to 1.3 in ZnO, though changes over 0.2 eV within a host all had the right sign. Ten widths in GaN were within 11% on average, but their order was unreliable.", "cross_sections": "Missed badly. 30 of 44 got a value. The 16 that release under three times their relaxation energy were off by a median factor of 10, and by up to 10⁵. The other 14 were off by a median factor of about 6,000, and by up to 10¹⁰ or more, nearly all too low, as were all 7 at attractive centres.", "barriers": "Missed. The cross-sections' own had a value for only 11, which missed by 0.02 eV on average, or as much as their size. Of the 16 classical barriers on the curves, 8 were under 0.1 eV, and the rest were 0.12 to 2.3 eV. So a high barrier or a small cross-section here doesn't show that the real capture is slow."}, "known_error": "A random sample, of 69 levels of 25 defects, was repeated in HSE06 in a cell about twice as large, at one k-point. In gaps over 2 eV the levels moved by 0.3% of the gap on average, the relaxation energies by 1.5% of their mean and the barriers by 5% of theirs. In narrower gaps those were 1.3%, 7% and 27%, the last mostly in a few cases. Cross-sections typically moved under twofold, but at worst by over 10⁵ (in Ge). By the later, fuller set of those repeats, about one in nine distances between the minima, and one in seven Huang–Rhys factors, moved by 10% or more. Searching 26 crossings in all coordinates changed their barriers by about 20% of their mean, and lowered 5 by over 0.1 eV. In a small cell, VASP's HSE06 repeated 172 sums of the two relaxation energies to 0.3% of their mean in the wider gaps, and to 0.5% in the narrower. In one more it ended in another electronic state, and was 55% higher. A barrier that rests on an extended curve is rough. Searching 61 defects again, with three times the random moves, found a lower state at 7 of their 183 stable charges (4%).", "definitions": "Q is the mass-weighted distance along the straight line from the higher charge's minimum (x = 0) to the lower's (x = 1). A charge's relaxation energy is its energy at the other's structure above its own minimum. Its phonon energy is from the cell's curvature along Q about that minimum, and its Huang–Rhys factor counts the phonons in its relaxation. A barrier on the curves is the least classical energy at which the two states meet, with the carrier at its band's edge. Tunnelling or a crossing off the line can make a real activation energy far lower, and a repulsive centre's field adds to it. Marcus's is (released − λ)²/4λ, for the mean relaxation energy λ, where the two are within twofold. A capture is inverted if it releases more than the final charge's relaxation energy. Light's energies are vertical ones, between the level and that band's edge. They're given where they lie in the gap and both charges keep the carrier on the defect, and don't show that it glows. A width is at half height, for a Gaussian. It takes one vibration along the line for all those in the cell, and so is narrower than they would give wherever soft and stiff ones both take part. A cross-section is for direct capture by many phonons alone, into one final structure, and is the coefficient over √(3kT/m), with the density-of-states mass. It leaves out capture through excited or hydrogen-like states, other vibrations, Auger capture and light, so a real one can be far larger. The carrier is taken to be in its band, though many oxides trap holes by themselves. A host's atom between the sites, with an empty site beside it, has sometimes just swung aside by about 1 Å, with its bonds whole. A small v is a vacancy.", "notes_with_values_in_HSE06_unless_they_name_another_method": ["Some of these results are doubtful; see the notes after them."], "band_gap_eV": {"HSE06": 3.14, "DD-r²SCAN": 3.5, "HISS": 3.68, "r²SCAN": 2.61}, "level_above_valence_band_eV": {"HSE06": 2.48, "DD-r²SCAN": 2.57, "HISS": 2.81, "r²SCAN": 2.05}, "distance_between_the_minima_u½Å": {"HSE06": 2.77, "DD-r²SCAN": 2.9, "HISS": 3.04, "r²SCAN": 2.7}, "longest_move_of_an_atom_Å": {"HSE06": 0.52, "DD-r²SCAN": 0.55, "HISS": 0.58, "r²SCAN": 0.51}, "part_of_each_relaxation_energy_from_ions_beyond_the_cell_eV": 0.09, "states": [{"charge": 1, "net_spin_μB": 0, "structure_in_HSE06": "One B lies on a 4-fold site of C, with 4 Si at 1.85 to 1.95 Å. Those two atoms are 3.23 Å apart.", "relaxation_energy_eV": {"HSE06": 0.73, "DD-r²SCAN": 0.81, "HISS": 0.88, "r²SCAN": 0.7}, "phonon_energy_meV": {"HSE06": 37, "DD-r²SCAN": 37, "HISS": 38, "r²SCAN": 36}, "Huang_Rhys_factor": {"HSE06": 18.0, "DD-r²SCAN": 20.0, "HISS": 21.0, "r²SCAN": 18.0}}, {"charge": 0, "net_spin_μB": 1, "structure_in_HSE06": "One B lies on a 4-fold site of C, with 4 Si at 1.90 to 1.96 Å. One O lies 0.49 Å from a 4-fold site of C, with 3 Si at 1.81 to 1.88 Å. Those two atoms are 3.21 Å apart.", "relaxation_energy_eV": {"HSE06": 0.47, "DD-r²SCAN": 0.58, "HISS": 0.63, "r²SCAN": 0.45}, "phonon_energy_meV": {"HSE06": 40, "DD-r²SCAN": 42, "HISS": 43, "r²SCAN": 39}, "Huang_Rhys_factor": {"HSE06": 10.0, "DD-r²SCAN": 13.0, "HISS": 13.0, "r²SCAN": 10.0}}], "electron_capture": {"reaction": "B_C–O_C(+1) + e⁻ → B_C–O_C(0)", "centre": "attractive", "energy_released_eV": {"HSE06": 0.66, "DD-r²SCAN": 0.94, "HISS": 0.87, "r²SCAN": 0.56}, "barrier_on_the_curves_eV": {"DD-r²SCAN": "not found, as the level stops moving", "HISS": "not found, as the level stops moving", "r²SCAN": 0.03}, "Marcus's_barrier_eV": {"HSE06": 0.0, "DD-r²SCAN": 0.02, "HISS": 0.0, "r²SCAN": 0.0}, "emitted_light_eV": {"HSE06": 0.19, "DD-r²SCAN": 0.35, "HISS": 0.24, "r²SCAN": 0.11}, "absorbed_light_that_frees_the_carrier_eV": {"HSE06": 1.4, "DD-r²SCAN": 1.74, "HISS": 1.75, "r²SCAN": 1.26}, "doubts_on_the_cross_section": "An attractive centre often captures much faster through its hydrogen-like states.", "direct_multiphonon_cross_section_at_300_K_cm²": {"HSE06": 7.6e-15, "r²SCAN": 6.6e-14}, "in_HSE06": {"coupling_eV_per_u½Å": 0.05, "coupling_taken_at": "B_C–O_C(0)", "Sommerfeld_factor_at_300_K": 9.5, "coefficient_at_300_K_cm³_per_s": 1.5e-07, "cross_section_cm²": {"150 K": 1.2e-14, "450 K": 6e-15}, "its_activation_energy_near_300_K_eV": -0.02}}, "hole_capture": {"reaction": "B_C–O_C(0) + h⁺ → B_C–O_C(+1)", "centre": "neutral", "energy_released_eV": {"HSE06": 2.48, "DD-r²SCAN": 2.57, "HISS": 2.81, "r²SCAN": 2.05}, "barrier_on_the_curves_eV": {"HSE06": "over 2.5", "DD-r²SCAN": "over 2.5", "HISS": "over 2.5"}, "Marcus's_barrier_eV": {"HSE06": 1.46, "DD-r²SCAN": 1.26, "HISS": 1.39, "r²SCAN": 0.94}, "emitted_light_eV": {"HSE06": 1.75, "DD-r²SCAN": 1.76, "HISS": 1.93, "r²SCAN": 1.35}, "its_width_at_0_K_eV": {"HSE06": 0.35, "DD-r²SCAN": 0.36, "HISS": 0.37, "r²SCAN": 0.35}, "absorbed_light_that_frees_the_carrier_eV": {"HSE06": 2.95, "DD-r²SCAN": 3.15, "HISS": 3.44, "r²SCAN": 2.5}, "doubts_on_the_cross_section": "In HSE06 the capture releases over three times its relaxation energy, where one vibration gives far too little, and other routes usually take over.", "direct_multiphonon_cross_section_at_300_K_cm²": {"HSE06": "under 1e-24", "DD-r²SCAN": "under 1e-24", "HISS": "under 1e-24", "r²SCAN": 1.6e-22}, "in_HSE06": {"coupling_eV_per_u½Å": 0.024, "coupling_taken_at": "B_C–O_C(+1)", "Sommerfeld_factor_at_300_K": 1.0}}, "agreement_between_methods": {"the_level_lies": {"in the gap's upper half": "HSE06, DD-r²SCAN, HISS and r²SCAN"}, "the_lower_barrier_on_the_curves_is": {"the electron's": "HSE06 and r²SCAN"}, "the_electron's_capture_is": {"inverted": "HSE06, DD-r²SCAN, HISS and r²SCAN"}, "the_hole's_capture_is": {"inverted": "HSE06, DD-r²SCAN, HISS and r²SCAN"}, "range_of_λ_among_the_hybrids_as_percent_of_its_mean": 22}, "atoms_in_HSE06": {"orbital_that_takes_the_carrier": "By Löwdin's projections at x = 0.4 and one k-point, which can make like atoms differ, it has 30% on Si7 (mostly p), 9% on O1 (mostly s), 6% on Si2 (mostly p), 6% on Si3 (mostly p) and 5% on Si1 (mostly p), and 11% on the half of the atoms that is furthest from the defect.", "bonds_and_near_distances_that_change_most_Å_from_+1_to_0": ["Si7–O1 1.956 → 2.631", "Si1–O1 2.323 → 1.875", "Si3–O1 1.893 → 1.808", "Si2–O1 1.892 → 1.808", "Si1–B1 1.850 → 1.896", "Si8–C1 1.899 → 1.857"], "columns": "atom | place at x = 0, in Å from the defect's middle | move to x = 1, in Å | moments at x = 0 and 1, in μB | Bader charges likewise", "nearest_atoms": ["B1 | 0.79 0.46 -1.33 | -0.04 -0.02 0.04 | 0.00 0.01 | -2.84 -2.80", "O1 | -0.79 -0.46 1.33 | -0.38 -0.22 -0.29 | 0.00 0.09 | -1.69 -1.75", "Si1 | -0.78 -0.45 -0.99 | -0.05 -0.03 0.19 | 0.00 0.02 | 2.58 2.71", "Si2 | -0.77 -2.28 1.83 | -0.05 0.00 -0.05 | 0.00 0.03 | 2.91 2.92", "Si3 | -2.36 0.48 1.83 | -0.03 -0.04 -0.06 | 0.00 0.03 | 2.91 2.92", "Si4 | 0.77 2.27 -0.73 | 0.01 -0.01 0.01 | 0.00 0.01 | 2.73 2.71", "Si5 | 2.35 -0.47 -0.73 | -0.01 0.01 0.01 | 0.00 0.01 | 2.73 2.71", "Si6 | 0.77 0.44 -3.29 | -0.01 0.00 0.04 | 0.00 0.00 | 2.71 2.68", "Si7 | 0.85 0.49 1.81 | 0.15 0.09 0.05 | 0.00 0.38 | 2.88 2.30", "C1 | 2.31 -0.46 1.19 | 0.08 0.01 0.01 | 0.00 0.03 | -2.85 -2.88", "Si8 | 3.86 0.45 1.80 | 0.03 0.01 0.00 | 0.00 0.03 | 2.86 2.87"]}, "curves_in_HSE06": {"columns": "x | Q in u½Å | the cell's energy in eV above its own minimum, of B_C–O_C(+1) | of B_C–O_C(0). Brackets mark a point that the curve leaves out, as one charge's electrons are changing their state there or before it, and a dash one that wasn't obtained.", "points": ["-0.82 | -2.26 | 2.696 | 2.843", "-0.68 | -1.88 | 1.479 | 1.677", "-0.51 | -1.41 | 0.634 | 0.895", "-0.40 | -1.12 | 0.339 | 0.637", "0.00 | 0.00 | 0.000 | 0.381", "0.20 | 0.55 | 0.038 | 0.362", "0.40 | 1.11 | 0.127 | 0.293", "0.60 | 1.66 | 0.254 | 0.171", "0.80 | 2.22 | 0.421 | 0.051", "1.00 | 2.77 | 0.646 | 0.000", "1.34 | 3.73 | 1.240 | 0.204", "1.58 | 4.37 | 1.856 | 0.625", "1.84 | 5.10 | 2.809 | 1.415", "2.11 | 5.84 | 4.116 | 2.597"]}, "host_crystal": {"primitive_cell_Å": ["3.0779 0.0000 0.0000", "-1.5390 2.6655 0.0000", "0.0000 0.0000 10.0772"], "supercell_matrix": [[0, 4, 0], [2, -1, -1], [-5, -2, 0]], "nearest_image_Å": 12.3, "means_over_directions_in_r²SCAN": {"optical_permittivity": 6.64, "static_permittivity": 10.0, "mean_longitudinal_optical_phonon_meV": 121}, "masses_of_one_band_and_valley_in_HSE06": {"electron": {"density_of_states": 0.35, "harmonic_mean": 0.34}, "hole": {"density_of_states": 1.6, "harmonic_mean": 0.68}}}, "notes_on_the_results": {"notes_with_values_in_HSE06_unless_they_name_another_method": ["In HSE06 and r²SCAN the carrier moves to other atoms on the way to the conduction band, and the curves follow it. Its first orbital might give a lower barrier.", "In DD-r²SCAN and HISS the level stops moving along the line before it reaches the conduction band. An excited state, which an extended curve may follow, or other motions could still take it there, so this doesn't show that electrons are captured slowly.", "In DD-r²SCAN and HISS the carrier moves to other atoms on the way to the conduction band, and the curves follow it. Its first orbital might still reach the band."]}, "run_times": ["HSE06 relaxation and search for lower electronic states in our DFT code, 3 runs (160 atoms): 24 to 27 s each on one H100.", "HSE06 in our DFT code: both charges' relaxations, the points of both curves, and the searches for lower electronic states (160 atoms): 242 s on one H100.", "HSE06 relaxation of the perfect supercell, and band edges in the primitive cell, in our DFT code (160 atoms): 17 s on one H200.", "HSE06 electron–phonon couplings with the band edges in our DFT code (160 atoms): 142 s on one H100.", "DD-r²SCAN in our DFT code: both charges' relaxations, the points of both curves, and the searches for lower electronic states (160 atoms): 317 s on one H100.", "DD-r²SCAN relaxation of the perfect supercell, and band edges in the primitive cell, in our DFT code (160 atoms): 22 s on one H200.", "HISS in our DFT code: both charges' relaxations, the points of both curves, and the searches for lower electronic states (160 atoms): 326 s on one H100.", "HISS relaxation of the perfect supercell, and band edges in the primitive cell, in our DFT code (160 atoms): 24 s on one H200.", "r²SCAN in our DFT code: both charges' relaxations, the points of both curves, and the searches for lower electronic states (160 atoms): 1,505 s on 32 vCPUs (AMD EPYC 9755).", "r²SCAN relaxation of the perfect supercell, and band edges in the primitive cell, in our DFT code (160 atoms): 27 s on 32 vCPUs (AMD EPYC)."]}